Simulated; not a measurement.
{"formula": "YPt3Al2", "space_group": "P6_3/mmc", "property": "orbital make-up of the electronic states", "method": {"name": "r²SCAN, with Löwdin's projections of the states", "program": "our DFT code", "known_error": "In our tests on 61 crystals, our DFT code and VASP agreed within 0.05 eV on a centre and 1 point on a share nine times in ten, but another choice of orbitals often changes a share by 10 to 60% of itself, and typically moves a centre by 0.1 eV, or by 0.3 for an early metal's d and 0.7 for a metal's p."}, "notes": ["Our DFT code projects the states on free atoms' orbitals, made orthogonal by Löwdin's method, and our own script averages over energy, so counts and shares are approximate.", "A shell's centre is the mean energy of the middle 80% of its filled states, over all its element's atoms, and its marks are the means around their 10% and 90% points. Its count includes its share of the bonds, so a formally empty shell has one too.", "Energies are from the Fermi level, and states are counted down to −12 eV, or −17 for Y 4d and Al 3p. A shell may have gaps between its marks, so its centre is a mean and needn't be a level. Weight in a distant band can pull a mark far out, and the centre too.", "Densities of states are of both spins, and are converged to about 5%, except beside narrow peaks and in dips. Those at the Fermi level are averaged over about 0.1 eV, so beside a steep edge they take in its tail.", "The rest of the states lies in shells that aren't named, such as most elements' outer s, or in no orbital, as between the atoms. Most metals' empty p shells aren't projected on, so their neighbours' counts and shares take in part of that weight.", "The d shell of Y is wide enough to take in part of the neighbours' states, so its weight in the filled states and at the Fermi level can be too high.", "These states are calculated without spin–orbit coupling, which would split Pt 5d."], "values": {"filled_shells": {"Y 4d": {"electrons_per_atom": 2.0, "centre_eV": -3.02, "lower_mark_eV": -6.2, "upper_mark_eV": -0.5}, "Pt 5d": {"electrons_per_atom": 9.0, "centre_eV": -3.93, "lower_mark_eV": -5.9, "upper_mark_eV": -2.2}, "Al 3p": {"electrons_per_atom": 2.2, "centre_eV": -4.13, "lower_mark_eV": -7.8, "upper_mark_eV": -0.7}}, "states_at_the_fermi_level_per_eV_per_atom": 0.27, "mean_states_per_eV_per_atom_in_ranges_from_the_fermi_level": {"−1.5 to 0 eV": 0.34, "−0.3 to 0 eV": 0.26, "0 to 0.3 eV": 0.31, "0 to 1.5 eV": 0.34}, "shares_at_the_fermi_level_percent": {"Pt 5d": 28, "Al 3p": 26, "Y 4d": 25, "the rest": 21}, "states_at_the_fermi_level_per_eV_per_atom_of_its_element": {"Y 4d": 0.41, "Pt 5d": 0.15, "Al 3p": 0.21}}, "structure": {"cell": {"a": 4.324, "c": 12.666}, "sites": [["Y", "2b", 0, 0, 0.25], ["Pt", "2a", 0, 0, 0], ["Pt", "4f", "1/3", "2/3", 0.1251], ["Al", "4f", "1/3", "2/3", 0.5757]], "relaxed_in": "r²SCAN", "starting_structure": "a calculated one from the Open Quantum Materials Database"}, "ground_state": {"method": "r²SCAN", "program": "our DFT code", "energy_above_hull_meV_per_atom": 0, "magnetic_order": "none"}, "notes_on_the_results": {"notes": ["Within 1.5 eV of the Fermi level the density of states, per eV and atom and averaged over about 0.1 eV, is highest (0.51) at the lower end of that range. Within 1.5 eV of the Fermi level it is lowest (0.26) at −0.25 eV."]}, "run_times": {"this_property": ["Our DFT code, r²SCAN single point with density of states (12 atoms, 300 k-points, 1,944-point k-mesh for the density of states): 16 s on 16 vCPUs (AMD EPYC)."]}}